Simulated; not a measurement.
{"formula": "Na3Fe5O9", "space_group": "C2/c", "property": "infrared spectrum", "method": {"name": "r²SCAN+U (U = 2.5 eV on Fe), from the harmonic vibrations at Γ and the Born charges, with those charges from Berry phases, and with the electronic permittivity in HSE06", "program": "dft", "known_error": "In our tests of r²SCAN on 200 measured infrared and Raman lines of 41 crystals, half of the frequencies were within 1.6% and nine in ten within 7%, soft ones worst, but no intensity was compared with a measurement; none of those tests was on a magnet."}, "notes": ["In our tests HSE06's electronic permittivity was 5% below the measured one in MnO, and 7 to 25% below PBEsol+U's in four oxides.", "By symmetry, the optical modes are 24Ag + 27Bg, seen in Raman spectra alone; and 23Au + 25Bu, seen in infrared spectra alone.", "Only a few kinds of bond are examined in naming a mode's motion, so it may also stretch others.", "The magnetic order has less symmetry than the atoms, and the modes are averaged over its domains, so any splitting that it causes is left out.", "The lines are at their harmonic, transverse frequencies. Stability away from Γ wasn't calculated. Intensities are areas, averaged over directions and for a mole of the formula as it's written. A relative one has the largest as 100, and is null where symmetry forbids the line. Brackets give the direction of the field that is absorbed. Only the main shares of the kinetic energy are given.", "The remaining notes are on the crystal's structure and ground state.", "A non-collinear magnetic order, of which none was calculated, may be lower.", "In our tests on oxides, the gap in r²SCAN with a U missed measured ones by 0.5 eV on average, and was about as often too wide as too narrow.", "r²SCAN+U can choose the wrong magnetic order, or give one to a crystal that really has none."], "caution": "The crystal's structure or ground state is in some doubt; see the notes after the results.", "values": {"infrared_active_lines": 48, "strongest_line_cm-1": 621, "its_intensity_km_per_mol": 1707, "total_intensity_km_per_mol": 11040, "highest_polar_longitudinal_frequency_cm-1": 766, "lines": [{"frequency_cm-1": 87, "symmetry": "Bu (⊥ b)", "relative_intensity": 4, "raman_active": false, "kinetic_energy": "Na 86%"}, {"frequency_cm-1": 90, "symmetry": "Bg", "relative_intensity": null, "raman_active": true, "kinetic_energy": "Na 41%, O 37%, Fe 22%"}, {"frequency_cm-1": 97, "symmetry": "Bu (⊥ b)", "relative_intensity": 0, "raman_active": false, "kinetic_energy": "Fe 49%, O 39%"}, {"frequency_cm-1": 102, "symmetry": "Bg", "relative_intensity": null, "raman_active": true, "kinetic_energy": "Fe 43%, O 35%, Na 22%"}, {"frequency_cm-1": 104, "symmetry": "Bg", "relative_intensity": null, "raman_active": true, "kinetic_energy": "Na 60%, Fe 25%, O 15%"}, {"frequency_cm-1": 105, "symmetry": "Au (∥ b)", "relative_intensity": 0, "raman_active": false, "kinetic_energy": "Fe 62%, O 27%"}, {"frequency_cm-1": 111, "symmetry": "Bu (⊥ b)", "relative_intensity": 2, "raman_active": false, "kinetic_energy": "O 52%, Fe 39%"}, {"frequency_cm-1": 112, "symmetry": "Au (∥ b)", "relative_intensity": 0, "raman_active": false, "kinetic_energy": "Fe 56%, O 25%, Na 19%"}, {"frequency_cm-1": 114, "symmetry": "Ag", "relative_intensity": null, "raman_active": true, "kinetic_energy": "Fe 40%, O 36%, Na 23%"}, {"frequency_cm-1": 120, "symmetry": "Bg", "relative_intensity": null, "raman_active": true, "kinetic_energy": "Fe 46%, Na 29%, O 26%"}, {"frequency_cm-1": 122, "symmetry": "Ag", "relative_intensity": null, "raman_active": true, "kinetic_energy": "Fe 49%, Na 27%, O 25%"}, {"frequency_cm-1": 131, "symmetry": "Bg", "relative_intensity": null, "raman_active": true, "kinetic_energy": "Fe 63%, O 30%"}, {"frequency_cm-1": 132, "symmetry": "Ag", "relative_intensity": null, "raman_active": true, "kinetic_energy": "Na 64%, Fe 26%"}, {"frequency_cm-1": 141, "symmetry": "Bg", "relative_intensity": null, "raman_active": true, "kinetic_energy": "Fe 42%, O 30%, Na 29%"}, {"frequency_cm-1": 142, "symmetry": "Ag", "relative_intensity": null, "raman_active": true, "kinetic_energy": "Fe 67%, O 26%"}, {"frequency_cm-1": 143, "symmetry": "Bu (⊥ b)", "relative_intensity": 5, "raman_active": false, "kinetic_energy": "Na 38%, O 37%, Fe 25%"}, {"frequency_cm-1": 155, "symmetry": "Bu (⊥ b)", "relative_intensity": 2, "raman_active": false, "kinetic_energy": "Na 55%, Fe 25%, O 20%"}, {"frequency_cm-1": 162, "symmetry": "Au (∥ b)", "relative_intensity": 0, "raman_active": false, "kinetic_energy": "Na 53%, Fe 31%, O 17%"}, {"frequency_cm-1": 165, "symmetry": "Au (∥ b)", "relative_intensity": 0, "raman_active": false, "kinetic_energy": "Na 82%"}, {"frequency_cm-1": 174, "symmetry": "Bg", "relative_intensity": null, "raman_active": true, "kinetic_energy": "Fe 58%, Na 28%"}, {"frequency_cm-1": 175, "symmetry": "Ag", "relative_intensity": null, "raman_active": true, "kinetic_energy": "Fe 48%, O 27%, Na 24%"}, {"frequency_cm-1": 176, "symmetry": "Bu (⊥ b)", "relative_intensity": 5, "raman_active": false, "kinetic_energy": "Fe 38%, Na 36%, O 26%"}, {"frequency_cm-1": 186, "symmetry": "Bg", "relative_intensity": null, "raman_active": true, "kinetic_energy": "Na 64%, O 24%"}, {"frequency_cm-1": 187, "symmetry": "Ag", "relative_intensity": null, "raman_active": true, "kinetic_energy": "Fe 48%, Na 31%, O 21%"}, {"frequency_cm-1": 192, "symmetry": "Bu (⊥ b)", "relative_intensity": 3, "raman_active": false, "kinetic_energy": "Fe 49%, Na 30%, O 21%"}, {"frequency_cm-1": 198, "symmetry": "Bg", "relative_intensity": null, "raman_active": true, "kinetic_energy": "Fe 47%, Na 27%, O 26%"}, {"frequency_cm-1": 198, "symmetry": "Bu (⊥ b)", "relative_intensity": 2, "raman_active": false, "kinetic_energy": "Na 37%, Fe 33%, O 30%"}, {"frequency_cm-1": 201, "symmetry": "Au (∥ b)", "relative_intensity": 2, "raman_active": false, "kinetic_energy": "Na 73%"}, {"frequency_cm-1": 203, "symmetry": "Ag", "relative_intensity": null, "raman_active": true, "kinetic_energy": "O 52%, Fe 31%, Na 17%"}, {"frequency_cm-1": 207, "symmetry": "Ag", "relative_intensity": null, "raman_active": true, "kinetic_energy": "Fe 43%, O 33%, Na 23%"}, {"frequency_cm-1": 208, "symmetry": "Bg", "relative_intensity": null, "raman_active": true, "kinetic_energy": "Fe 49%, O 38%"}, {"frequency_cm-1": 209, "symmetry": "Au (∥ b)", "relative_intensity": 0, "raman_active": false, "kinetic_energy": "O 55%, Fe 30%"}, {"frequency_cm-1": 216, "symmetry": "Bu (⊥ b)", "relative_intensity": 6, "raman_active": false, "kinetic_energy": "Na 38%, Fe 32%, O 30%"}, {"frequency_cm-1": 221, "symmetry": "Au (∥ b)", "relative_intensity": 0, "raman_active": false, "kinetic_energy": "Fe 55%, O 33%"}, {"frequency_cm-1": 221, "symmetry": "Bg", "relative_intensity": null, "raman_active": true, "kinetic_energy": "O 42%, Na 41%, Fe 17%"}, {"frequency_cm-1": 223, "symmetry": "Ag", "relative_intensity": null, "raman_active": true, "kinetic_energy": "Fe 49%, Na 47%"}, {"frequency_cm-1": 223, "symmetry": "Bu (⊥ b)", "relative_intensity": 3, "raman_active": false, "kinetic_energy": "Fe 60%, O 35%"}, {"frequency_cm-1": 231, "symmetry": "Bg", "relative_intensity": null, "raman_active": true, "kinetic_energy": "Na 48%, O 29%, Fe 23%"}, {"frequency_cm-1": 233, "symmetry": "Au (∥ b)", "relative_intensity": 0, "raman_active": false, "kinetic_energy": "O 47%, Na 28%, Fe 25%"}, {"frequency_cm-1": 240, "symmetry": "Bu (⊥ b)", "relative_intensity": 1, "raman_active": false, "kinetic_energy": "Na 67%, O 19%"}, {"frequency_cm-1": 240, "symmetry": "Bg", "relative_intensity": null, "raman_active": true, "kinetic_energy": "O 43%, Fe 31%, Na 26%"}, {"frequency_cm-1": 242, "symmetry": "Ag", "relative_intensity": null, "raman_active": true, "kinetic_energy": "Na 65%, O 23%"}, {"frequency_cm-1": 250, "symmetry": "Bu (⊥ b)", "relative_intensity": 4, "raman_active": false, "kinetic_energy": "O 54%, Fe 25%, Na 21%"}, {"frequency_cm-1": 255, "symmetry": "Bg", "relative_intensity": null, "raman_active": true, "kinetic_energy": "Fe 39%, Na 33%, O 28%"}, {"frequency_cm-1": 259, "symmetry": "Au (∥ b)", "relative_intensity": 4, "raman_active": false, "kinetic_energy": "O 36%, Fe 33%, Na 31%"}, {"frequency_cm-1": 263, "symmetry": "Ag", "relative_intensity": null, "raman_active": true, "kinetic_energy": "O 51%, Na 28%, Fe 22%"}, {"frequency_cm-1": 268, "symmetry": "Au (∥ b)", "relative_intensity": 9, "raman_active": false, "kinetic_energy": "Fe 50%, O 39%"}, {"frequency_cm-1": 272, "symmetry": "Au (∥ b)", "relative_intensity": 2, "raman_active": false, "kinetic_energy": "Fe 57%, O 29%"}, {"frequency_cm-1": 275, "symmetry": "Ag", "relative_intensity": null, "raman_active": true, "kinetic_energy": "Fe 36%, Na 33%, O 31%"}, {"frequency_cm-1": 284, "symmetry": "Au (∥ b)", "relative_intensity": 0, "raman_active": false, "kinetic_energy": "O 46%, Na 27%, Fe 27%"}, {"frequency_cm-1": 286, "symmetry": "Bu (⊥ b)", "relative_intensity": 8, "raman_active": false, "kinetic_energy": "O 57%, Fe 26%, Na 16%"}, {"frequency_cm-1": 291, "symmetry": "Bg", "relative_intensity": null, "raman_active": true, "kinetic_energy": "O 45%, Fe 43%"}, {"frequency_cm-1": 292, "symmetry": "Bu (⊥ b)", "relative_intensity": 25, "raman_active": false, "kinetic_energy": "O 82%"}, {"frequency_cm-1": 294, "symmetry": "Bg", "relative_intensity": null, "raman_active": true, "kinetic_energy": "O 65%, Fe 28%"}, {"frequency_cm-1": 300, "symmetry": "Bu (⊥ b)", "relative_intensity": 12, "raman_active": false, "kinetic_energy": "Fe 50%, O 38%"}, {"frequency_cm-1": 316, "symmetry": "Ag", "relative_intensity": null, "raman_active": true, "kinetic_energy": "O 72%, Fe 24%"}, {"frequency_cm-1": 322, "symmetry": "Au (∥ b)", "relative_intensity": 7, "raman_active": false, "kinetic_energy": "O 78%, Fe 18%"}, {"frequency_cm-1": 322, "symmetry": "Bg", "relative_intensity": null, "raman_active": true, "kinetic_energy": "O 78%, Fe 16%"}, {"frequency_cm-1": 337, "symmetry": "Au (∥ b)", "relative_intensity": 0, "raman_active": false, "kinetic_energy": "O 74%, Fe 22%"}, {"frequency_cm-1": 340, "symmetry": "Ag", "relative_intensity": null, "raman_active": true, "kinetic_energy": "O 67%, Fe 30%"}, {"frequency_cm-1": 357, "symmetry": "Bu (⊥ b)", "relative_intensity": 22, "raman_active": false, "kinetic_energy": "O 51%, Fe 46%"}, {"frequency_cm-1": 361, "symmetry": "Ag", "relative_intensity": null, "raman_active": true, "kinetic_energy": "O 92%"}, {"frequency_cm-1": 378, "symmetry": "Bg", "relative_intensity": null, "raman_active": true, "kinetic_energy": "Fe 57%, O 39%"}, {"frequency_cm-1": 379, "symmetry": "Ag", "relative_intensity": null, "raman_active": true, "kinetic_energy": "O 75%, Fe 25%", "motion": "stretches Fe–O"}, {"frequency_cm-1": 379, "symmetry": "Bu (⊥ b)", "relative_intensity": 32, "raman_active": false, "kinetic_energy": "O 82%, Fe 17%", "motion": "stretches Fe–O"}, {"frequency_cm-1": 411, "symmetry": "Bg", "relative_intensity": null, "raman_active": true, "kinetic_energy": "O 87%", "motion": "stretches Fe–O"}, {"frequency_cm-1": 432, "symmetry": "Au (∥ b)", "relative_intensity": 34, "raman_active": false, "kinetic_energy": "O 83%, Fe 17%", "motion": "stretches Fe–O"}, {"frequency_cm-1": 449, "symmetry": "Bg", "relative_intensity": null, "raman_active": true, "kinetic_energy": "O 84%"}, {"frequency_cm-1": 452, "symmetry": "Bu (⊥ b)", "relative_intensity": 38, "raman_active": false, "kinetic_energy": "O 69%, Fe 30%", "motion": "stretches Fe–O"}, {"frequency_cm-1": 458, "symmetry": "Au (∥ b)", "relative_intensity": 14, "raman_active": false, "kinetic_energy": "O 72%, Fe 28%", "motion": "stretches Fe–O"}, {"frequency_cm-1": 463, "symmetry": "Ag", "relative_intensity": null, "raman_active": true, "kinetic_energy": "O 78%, Fe 22%", "motion": "stretches Fe–O"}, {"frequency_cm-1": 470, "symmetry": "Bu (⊥ b)", "relative_intensity": 28, "raman_active": false, "kinetic_energy": "O 83%, Fe 17%", "motion": "stretches Fe–O"}, {"frequency_cm-1": 475, "symmetry": "Au (∥ b)", "relative_intensity": 42, "raman_active": false, "kinetic_energy": "O 70%, Fe 30%", "motion": "stretches Fe–O"}, {"frequency_cm-1": 475, "symmetry": "Bg", "relative_intensity": null, "raman_active": true, "kinetic_energy": "O 65%, Fe 34%", "motion": "stretches Fe–O"}, {"frequency_cm-1": 492, "symmetry": "Ag", "relative_intensity": null, "raman_active": true, "kinetic_energy": "O 61%, Fe 38%", "motion": "stretches Fe–O"}, {"frequency_cm-1": 503, "symmetry": "Bg", "relative_intensity": null, "raman_active": true, "kinetic_energy": "O 78%, Fe 21%", "motion": "stretches Fe–O"}, {"frequency_cm-1": 512, "symmetry": "Bu (⊥ b)", "relative_intensity": 8, "raman_active": false, "kinetic_energy": "O 72%, Fe 28%", "motion": "stretches Fe–O"}, {"frequency_cm-1": 519, "symmetry": "Au (∥ b)", "relative_intensity": 9, "raman_active": false, "kinetic_energy": "O 73%, Fe 25%", "motion": "stretches Fe–O"}, {"frequency_cm-1": 524, "symmetry": "Ag", "relative_intensity": null, "raman_active": true, "kinetic_energy": "O 81%, Fe 19%", "motion": "stretches Fe–O"}, {"frequency_cm-1": 534, "symmetry": "Bu (⊥ b)", "relative_intensity": 60, "raman_active": false, "kinetic_energy": "O 83%, Fe 17%", "motion": "stretches Fe–O"}, {"frequency_cm-1": 551, "symmetry": "Ag", "relative_intensity": null, "raman_active": true, "kinetic_energy": "O 78%, Fe 22%", "motion": "stretches Fe–O"}, {"frequency_cm-1": 558, "symmetry": "Au (∥ b)", "relative_intensity": 20, "raman_active": false, "kinetic_energy": "O 83%, Fe 16%", "motion": "stretches Fe–O"}, {"frequency_cm-1": 575, "symmetry": "Au (∥ b)", "relative_intensity": 19, "raman_active": false, "kinetic_energy": "O 92%", "motion": "stretches Fe–O"}, {"frequency_cm-1": 589, "symmetry": "Bg", "relative_intensity": null, "raman_active": true, "kinetic_energy": "O 85%", "motion": "stretches Fe–O"}, {"frequency_cm-1": 596, "symmetry": "Bu (⊥ b)", "relative_intensity": 69, "raman_active": false, "kinetic_energy": "O 85%", "motion": "stretches Fe–O"}, {"frequency_cm-1": 599, "symmetry": "Ag", "relative_intensity": null, "raman_active": true, "kinetic_energy": "O 88%", "motion": "stretches Fe–O"}, {"frequency_cm-1": 611, "symmetry": "Bg", "relative_intensity": null, "raman_active": true, "kinetic_energy": "O 86%", "motion": "stretches Fe–O"}, {"frequency_cm-1": 613, "symmetry": "Au (∥ b)", "relative_intensity": 0, "raman_active": false, "kinetic_energy": "O 88%", "motion": "stretches Fe–O"}, {"frequency_cm-1": 621, "symmetry": "Bu (⊥ b)", "relative_intensity": 100, "raman_active": false, "kinetic_energy": "O 83%, Fe 16%", "motion": "stretches Fe–O"}, {"frequency_cm-1": 643, "symmetry": "Bg", "relative_intensity": null, "raman_active": true, "kinetic_energy": "O 86%", "motion": "stretches Fe–O"}, {"frequency_cm-1": 644, "symmetry": "Ag", "relative_intensity": null, "raman_active": true, "kinetic_energy": "O 85%", "motion": "stretches Fe–O"}, {"frequency_cm-1": 679, "symmetry": "Bg", "relative_intensity": null, "raman_active": true, "kinetic_energy": "O 87%", "motion": "stretches Fe–O"}, {"frequency_cm-1": 681, "symmetry": "Ag", "relative_intensity": null, "raman_active": true, "kinetic_energy": "O 91%", "motion": "stretches Fe–O"}, {"frequency_cm-1": 714, "symmetry": "Au (∥ b)", "relative_intensity": 15, "raman_active": false, "kinetic_energy": "O 93%", "motion": "stretches Fe–O"}, {"frequency_cm-1": 719, "symmetry": "Bu (⊥ b)", "relative_intensity": 25, "raman_active": false, "kinetic_energy": "O 90%", "motion": "stretches Fe–O"}, {"frequency_cm-1": 723, "symmetry": "Bg", "relative_intensity": null, "raman_active": true, "kinetic_energy": "O 98%", "motion": "stretches Fe–O"}, {"frequency_cm-1": 728, "symmetry": "Bu (⊥ b)", "relative_intensity": 7, "raman_active": false, "kinetic_energy": "O 92%", "motion": "stretches Fe–O"}, {"frequency_cm-1": 730, "symmetry": "Au (∥ b)", "relative_intensity": 0, "raman_active": false, "kinetic_energy": "O 87%", "motion": "stretches Fe–O"}, {"frequency_cm-1": 741, "symmetry": "Ag", "relative_intensity": null, "raman_active": true, "kinetic_energy": "O 92%", "motion": "stretches Fe–O"}]}, "structure": {"cell": {"a": 13.425, "b": 12.045, "c": 5.313, "beta": 89.34}, "sites": [["Na", "4e", 0, 0.0941, 0.25], ["Na", "8f", 0.2371, 0.4216, 0.7331], ["Fe", "4e", 0, 0.5654, 0.25], ["Fe", "8f", 0.1162, 0.1784, 0.7175], ["Fe", "8f", 0.1401, 0.3391, 0.2176], ["O", "4e", 0, 0.9061, 0.25], ["O", "8f", 0.0828, 0.4483, 0.4292], ["O", "8f", 0.094, 0.3163, 0.8848], ["O", "8f", 0.1354, 0.2016, 0.3737], ["O", "8f", 0.2298, 0.1078, 0.8307]], "relaxed_in": "r²SCAN+U (U = 2.5 eV on Fe)", "starting_structure": "a measured one from the Crystallography Open Database"}, "ground_state": {"method": "r²SCAN+U", "program": "dft", "energy_above_hull_meV_per_atom": 10, "magnetic_order": "antiferromagnetic"}, "notes_on_the_results": {"notes": ["The Born charges, as means over directions and each element's atoms, are 1.12 for Na, 2.99 for Fe and −2.04 for O. A line's dipole needn't follow from the mean Born charges, since their principal values run from 2.27 to 4.10 for Fe and from −3.42 to −0.97 for O.", "The remaining notes are on the crystal's structure and ground state.", "In its magnetic order, a distortion shifts atoms by up to 0.04 Å, which is averaged out in the structure that is given."]}, "run_times": {"this_property": ["r²SCAN+U finite-difference Γ-point phonons with their ground state (34 atoms, 40 k-points, spin-polarised): 52 min on 16 vCPUs (AMD EPYC).", "r²SCAN+U single point with Berry-phase polarisation, 103 runs (34 atoms, 96 k-points, spin-polarised): 62 s to 3.4 min each on 16 vCPUs, summing to 3.8 h.", "HSE06 single point (34 atoms, 12 k-points, spin-polarised): 3.2 min on 16 vCPUs (Intel Xeon).", "HSE06 DFPT permittivity and Born charges with their ground state (34 atoms, 12 k-points, further k-points of its own for the field's response, spin-polarised): 33 min on 32 vCPUs (Intel Xeon).", "Together these used 93 vCPU-hours."]}}